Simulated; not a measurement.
{"formula": "Cs2CuSbCl6", "space_group": "Fm-3m", "property": "refractive index and optical absorption", "method": {"name": "r²SCAN+rVV10 by independent particles, moved to HSE06's gap, without excitons, local fields, phonons or spin–orbit coupling", "program": "dft", "known_error": "In our tests on 54 crystals with direct gaps over 1.2 eV, it missed the refractive index measured below the gap by 3% on average, while Abbe numbers were about a quarter too high, and absorption near the edge was often only half the measured."}, "notes": ["The onsets share the error of HSE06's gap. In our tests on 80 compounds of Cu or Ag, HSE06 missed the measured gap by 0.35 eV on average, and was usually too narrow.", "Coordinates of k are in the reciprocal axes of the conventional cell.", "The remaining notes are on the crystal's structure and ground state.", "r²SCAN binds monovalent Cu in halides too weakly against divalent Cu and the metal, by 0.3 to 0.5 eV for each Cu atom in our tests against measurement. So it makes the real CuCl, CuBr and CuI unstable, and halides with less Cu too stable.", "r²SCAN+rVV10 puts Cu's and Ag's filled d levels too high, so such a compound's gap is typically 1 to 2 eV too narrow, and can close."], "caution": "Some of these results are doubtful; see the notes after them.", "values": {"refractive_index_at_long_wavelengths": 2.24, "electronic_permittivity": 5.04, "refractive_index_at_589_nm": 2.52, "abbe_number": null, "onset_of_direct_absorption_at_1_per_μm_eV": 2.83, "onset_above_band_gap_eV": 1.17, "onset_of_direct_absorption_at_10_per_μm_eV": 2.83, "direct_absorption_at_589_nm_per_μm": 0, "efficiency_of_an_ideal_solar_cell_0.5_μm_thick_by_direct_absorption_percent": 3.4}, "structure": {"cell": {"a": 10.313}, "sites": [["Cs", "8c", 0.25, 0.25, 0.25], ["Cu", "4a", 0, 0, 0], ["Sb", "4b", 0.5, 0.5, 0.5], ["Cl", "24e", 0.2415, 0, 0]], "relaxed_in": "r²SCAN+rVV10", "starting_structure": "a calculated one from the Open Quantum Materials Database"}, "ground_state": {"method": "r²SCAN+rVV10", "program": "dft", "energy_above_hull_meV_per_atom": 17, "magnetic_order": "none"}, "notes_on_the_results": {"notes": ["Every transition is moved up by 0.97 eV, which makes the least direct gap 2.83 eV, as in HSE06. The band gap in HSE06 is 1.66 eV, and without phonons nothing is absorbed between the two.", "The transition across r²SCAN+rVV10's least direct gap, at a point near k = (0.7, 0.49, 0.31), is allowed: its Kane energy 2|p|²/m is 1.03 eV, as a mean over polarisations.", "Up to 10 eV, the mean ε₂, smoothed by 0.1 eV, has 5 peaks, of which the lowest in energy and the most prominent are 7.7 at 3.0 eV, 8.8 at 3.6 eV, 3.1 at 7.1 eV and 4.7 at 9.8 eV.", "The index rises by 0.3967 from 656 to 486 nm, for an Abbe number of 3.8, which doesn't count, since with phonons the crystal would absorb some of that light across its indirect gap.", "Sunlight (AM1.5G) offers 23.7 mA/cm² above the band gap of 1.66 eV, of which a film 500 nm thick on a mirror, with no reflection at its front, absorbs 2.9 by direct transitions. With only the radiative loss of a perfect absorber with that gap, a film's efficiency would be 3.4%. With so indirect a gap a real film also absorbs with a phonon's help, as silicon does, and could be far more efficient.", "Spin–orbit coupling, which is left out, narrows the least direct gap by 0.20 eV, and may move the onsets by as much."]}, "run_times": {"this_property": ["HSE06 single point with band energies (10 atoms, 4×4×4 k-mesh, bands at 1 k-point): 17 s on 16 vCPUs (Intel Xeon).", "r²SCAN+rVV10 single point with independent-particle optics (10 atoms, 4×4×4 k-mesh, 97 bands, k·p interpolation between the k-points): 46 s on 4 vCPUs (Intel Xeon).", "r²SCAN+rVV10 single point with independent-particle optics (10 atoms, 4×4×4 k-mesh, 1 k-point for the optics, 19 empty bands): 37 s on 4 vCPUs (Intel Xeon).", "Together these used 10 vCPU-minutes."]}}